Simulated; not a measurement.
{"formula": "TaRh2Au", "space_group": "P4/mmm", "property": "Bader charges", "method": {"name": "r²SCAN, with Bader's analysis of the density", "program": "our DFT code", "known_error": "In our tests on over 100 crystals, our DFT code's and VASP's mean charges of an element differed by 0.01 e in the median, and by about 0.3 e at most, in perchlorates, where our DFT code's match a calculation with all the electrons."}, "notes": ["A Bader charge is not an oxidation state: in a salt it's usually smaller, and in an alloy it also counts how the atoms share the space.", "Our own script averages the atoms' charges, and gives any maximum of the density on a bond between two like atoms of a non-metal or metalloid to those atoms.", "Electrons between the atoms, as in an electride, count as an atom's unless the density has a maximum there.", "The values leave out spin–orbit coupling."], "structure": {"cell": {"a": 4.056, "c": 3.71}, "sites": [["Ta", "1a", 0, 0, 0], ["Rh", "2e", 0, 0.5, 0.5], ["Au", "1c", 0.5, 0.5, 0]], "relaxed_in": "r²SCAN", "starting_structure": "a calculated one from the Alexandria database"}, "values": {"mean_charges_e": {"Ta": 1.63, "Rh": -0.48, "Au": -0.68}, "mean_basin_volumes_Å3": {"Ta": 12.6, "Rh": 15.6, "Au": 17.3}}, "ground_state": {"method": "r²SCAN", "program": "our DFT code", "energy_above_hull_meV_per_atom": 36, "magnetic_order": "none"}, "run_times": {"this_property": ["Our DFT code, r²SCAN single point with Bader charges (4 atoms, 3,328 k-points): 21 s on 4 vCPUs (AMD EPYC)."]}}